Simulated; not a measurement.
{"formula": "Nb3Sn", "space_group": "Pm-3n", "property": "pair of antisites", "of": {"defect": "Nb and Sn on each other's sites", "charge": 0}, "method": {"name": "r²SCAN supercell, relaxed in a fixed cell", "program": "dft", "known_error": "It wasn't checked against measurement; in seven tests a larger cell changed it by up to 0.34 eV, and may change it by more where the two atoms aren't neighbours or leave their sites."}, "notes": ["Two nearby atoms of unlike elements, from among Nb and Sn, were exchanged in a ferromagnetic supercell of 64 atoms that repeats every 10.6 Å, and all atoms were relaxed in the fixed cell.", "The values leave out spin–orbit coupling."], "caution": "The crystal's structure or ground state is in some doubt; see the notes after the results.", "values": {"energy_to_exchange_two_nearby_atoms_eV": 0.56}, "structure": {"cell": {"a": 5.304}, "sites": [["Nb", "6c", 0.25, 0, 0.5], ["Sn", "2a", 0, 0, 0]], "relaxed_in": "r²SCAN", "starting_structure": "a measured one from the Crystallography Open Database"}, "ground_state": {"method": "r²SCAN", "program": "dft", "energy_above_hull_meV_per_atom": 0, "magnetic_order": "ferromagnetic", "kind_of_order_is_decided_in_this_method": false}, "notes_on_the_results": {"notes": ["The pair is Nb–Sn (2.97 Å), whose exchange takes 0.56 eV.", "The mean distance to the atoms that were nearest to each site goes from 2.86 to 2.95 Å with Sn on Nb's site and from 2.97 to 2.94 Å with Nb on Sn's site.", "A learned potential (PET-OMat) gave DFT its first guess, and found no other low minimum by pushing the atoms around this pair, leaving aside any in which it goes back.", "The remaining notes are on the crystal's structure and ground state.", "The magnetic order is undecided, since the lowest states are too close to rank with confidence. DFT often gives a metal weak moments that the real one lacks, so this one's may not be real."]}, "run_times": {"this_property": ["The learned potential PET-OMat, relaxations of a supercell with an antisite pair (64 atoms, 1 defect position): 28 s on 16 vCPUs (AMD EPYC).", "r²SCAN relaxation in a fixed cell, 4 runs (64 atoms, 3×3×3 k-mesh, spin-polarised): from 17 min to 60 min (both of those: 6 steps) on 16 vCPUs (AMD EPYC), summing to 2.6 h.", "r²SCAN single point, 5 runs (64 atoms): from 3.9 min (3×3×3 k-mesh, spin-polarised) to 19 min (128 k-points) on 16 vCPUs (AMD EPYC), summing to 41 min.", "r²SCAN single point, 4 runs (8 atoms, spin-polarised): from 13 s (6×6×6 k-mesh) to 51 s (1,024 k-points) on 4 vCPUs (AMD EPYC), summing to 2.1 min.", "Together these used 54 vCPU-hours.", "Its runs, timed or not, include those on the perfect crystal."]}}